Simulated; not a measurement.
{"formula": "Na2LiGdI6", "space_group": "C2", "property": "band gap", "method": {"name": "HSE06, without phonons or spin–orbit coupling, but for the values that name the coupling", "program": "dft", "known_error": "In our tests on 150 semiconductors to which it gave 1 to 4 eV, HSE06 missed the measured gap by 0.3 eV on average, and was up to about 1 eV too narrow in ionic ones."}, "notes": ["The least direct gap is taken within one spin.", "That is with the moments along c, and is only an estimate, since a magnet's band edges may be other states in the two methods.", "Coordinates of k are in the reciprocal axes of the conventional cell.", "The remaining notes are on the crystal's structure and ground state.", "r²SCAN+rVV10 can choose the wrong magnetic order, or give one to a crystal that really has none."], "caution": "The crystal's structure or ground state is in some doubt; see the notes after the results.", "values": {"band_gap_eV": 3.97, "gap_type": "indirect", "valence_top_at": "Γ", "conduction_bottom_at": "zone-boundary point k = (0, 1, 0)", "least_direct_gap_eV": 4.04, "least_direct_gap_at": "zone-boundary point k = (0, 1, 0)", "band_gap_with_spin_orbit_eV": 3.46}, "structure": {"cell": {"a": 7.632, "b": 13.127, "c": 7.721, "beta": 110.02}, "sites": [["Na", "2a", 0, 0, 0], ["Na", "2b", 0, 0.4977, 0.5], ["Li", "2a", 0, 0.6625, 0], ["Gd", "2a", 0, 0.333, 0], ["I", "4c", 0.2405, 0.5011, 0.2433], ["I", "4c", 0.2399, 0.6727, 0.7593], ["I", "4c", 0.2447, 0.3266, 0.7584]], "relaxed_in": "r²SCAN+rVV10", "starting_structure": "a calculated one, made by putting other elements into a structure from the Materials Project or the Crystallography Open Database and relaxing it with the learned potential PET-OMat"}, "ground_state": {"method": "r²SCAN+rVV10", "program": "dft", "energy_above_hull_meV_per_atom": 8, "band_gap_eV": 2.61, "band_gap_with_spin_orbit_eV": 2.1, "magnetic_order": "ferromagnetic", "kind_of_order_is_decided_in_this_method": false}, "notes_on_the_results": {"notes": ["Both edges belong to the majority spin.", "The gap with spin–orbit coupling is HSE06's, less the 0.51 eV that the coupling takes from the gap in r²SCAN+rVV10 on this structure.", "The remaining notes are on the crystal's structure and ground state.", "The magnetic order is undecided, since the lowest states are too close to rank with confidence. The spins lie 7.6 Å or more apart and hardly couple, so they would be paramagnetic at all but the lowest temperatures."]}, "run_times": {"this_property": ["HSE06 single point with band energies (10 atoms, 3×3×3 k-mesh, bands at 6 k-points, spin-polarised): 44 s on 16 vCPUs (AMD EPYC)."]}}